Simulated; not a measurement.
{"formula": "C6H4B2O4", "space_group": "Pbca", "property": "effective masses", "method": {"name": "r²SCAN+rVV10 without spin–orbit coupling or phonons, as the bare bands' conductivity masses, averaged over each edge's carriers at 300 K", "program": "The DFT code and BoltzTraP2 26.3.1"}, "notes": ["A carrier's mass is the harmonic mean over directions.", "The distance to the next band is the least at one k-point, among the states within 0.1 eV of the edge.", "Values are capped at 50 mₑ. A heavier mass is only rough, and the interpolation's noise can make it far too light.", "Coordinates of k are in the reciprocal axes of the conventional cell.", "The remaining notes are on the crystal's structure and ground state.", "In a crystal of molecules, the gap in r²SCAN+rVV10 was typically 35 to 45% narrower than by G₀W₀ in our tests."], "caution": "Some of these results are doubtful; see the notes after them.", "structure": {"cell": {"a": 5.165, "b": 11.836, "c": 10.325}, "sites": [["C", "8c", 0.0384, 0.0768, 0.0946], ["C", "8c", 0.1653, 0.5883, 0.493], ["C", "8c", 0.2135, 0.5118, 0.5917], ["H", "8c", 0.1273, 0.0199, 0.6591], ["H", "8c", 0.2174, 0.6756, 0.819], ["B", "8c", 0.1684, 0.7346, 0.3623], ["O", "8c", 0.0354, 0.1669, 0.1785], ["O", "8c", 0.2017, 0.1861, 0.4657]], "relaxed_in": "r²SCAN+rVV10", "starting_structure": "a measured one from the Crystallography Open Database"}, "values": {"electron_mass_mₑ": 8.5, "electron_masses_by_direction_mₑ": {"along c": 4.3, "along a": 9.2, "along b": "over 50"}, "electron_density_of_states_mass_mₑ": 16, "effective_density_of_conduction_states_at_300_K_per_cm3": 1.6e+21, "conduction_bottom_at": "near k = (0.29, 0.44, 0)", "distance_to_the_next_conduction_band_eV": 0.0, "hole_mass_mₑ": 21, "hole_masses_by_direction_mₑ": {"along b": 11, "along a": 31, "along c": "over 50"}, "hole_density_of_states_mass_mₑ": 24, "effective_density_of_valence_states_at_300_K_per_cm3": 2.9e+21, "valence_top_at": "near k = (0.43, 0, 0)", "distance_to_the_next_valence_band_eV": 0.0}, "ground_state": {"method": "r²SCAN+rVV10", "program": "dft", "energy_above_hull_meV_per_atom": 430, "magnetic_order": "none"}, "notes_on_the_results": {"notes": ["Electrons, whose edge lies at a point near k = (0.29, 0.44, 0): 4.26 mₑ along c, 9.16 along a and 110 along b, with a harmonic mean of 8.50. Their density-of-states mass, with all bands and valleys, is 15.8 mₑ. Two bands meet at the edge, to within 5 meV.", "Holes, whose edge lies at a point near k = (0.43, 0, 0): 10.6 mₑ along b, 30.9 along a and 65 along c, with a harmonic mean of 21.1. Their density-of-states mass, with all bands and valleys, is 23.7 mₑ. At the edge's own wavevector, the next band lies 0.02 eV lower. Among the states within 0.1 eV of the edge, that vertical distance falls to zero.", "A check of the slopes at some points suggests that the interpolation makes the electrons about 10% too heavy.", "A check of the slopes at some points suggests that the interpolation makes the holes about 8% too heavy.", "The remaining notes are on the crystal's structure and ground state.", "Its volume ends 6% smaller than in the measured structure from which it began. The calculation leaves out thermal and zero-point expansion."], "on_the_method": {"known_error": "We have no test on crystals of molecules or on bands as narrow as its electrons' and holes', whose masses depend strongly on the functional, and whose real carriers often hop as small polarons."}}, "run_times": {"this_property": ["r²SCAN+rVV10 single point with band energies, 6 runs (64 atoms, 16 k-points): from 8 s (bands at 2 k-points) to 81 s (bands at 320 k-points) on 16 vCPUs, summing to 4.0 min.", "BoltzTraP2, band interpolation and Boltzmann transport (64 atoms, 8 bands, 343 irreducible k-points): 3 s on 4 vCPUs (Intel Xeon).", "Together these used 63 vCPU-minutes."]}}